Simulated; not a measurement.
{"formula": "Mg2Ag2Zn3", "space_group": "C2/m", "property": "plasma frequency and Fermi velocity", "method": {"name": "r²SCAN", "program": "The DFT code and BoltzTraP2 26.3.1", "known_error": "In our tests on 28 metals, its plasma frequencies missed the measured ones by 13% in the median and were mostly too high, most of all in the magnets Fe and FeSn, at 1.7 and 2.6 times the measured."}, "notes": ["BoltzTraP2 interpolated the bands from 3473 irreducible k-points. The sums over the Fermi surface are at 300 K, without spin–orbit coupling. The plasma frequency is Drude's, unscreened. All electrons are taken to have one mean free path λ, which isn't calculated. Correlations that make electrons heavier are left out."], "values": {"plasma_frequency_eV": 7.2, "rms_fermi_velocity_1e5_m_per_s": 11.2, "resistivity_times_mean_free_path_1e-16_ohm_m2": 11.2, "lowest_plasma_frequency_eV": 6.29, "highest_plasma_frequency_eV": 7.92, "resistivity_times_mean_free_path_along_best_axis_1e-16_ohm_m2": 9.76, "resistivity_times_mean_free_path_along_worst_axis_1e-16_ohm_m2": 13.6}, "structure": {"cell": {"a": 9.226, "b": 4.383, "c": 6.415, "beta": 110.77}, "sites": [["Mg", "4i", 0.3559, 0, 0.2516], ["Ag", "4i", 0.3567, 0, 0.7983], ["Zn", "2a", 0, 0, 0], ["Zn", "4i", 0.1113, 0, 0.4304]], "relaxed_in": "r²SCAN", "starting_structure": "a calculated one from the Alexandria database"}, "ground_state": {"method": "r²SCAN", "program": "dft", "energy_above_hull_meV_per_atom": 60, "magnetic_order": "none"}, "notes_on_the_results": {"notes": ["The plasma frequency is 7.92 eV normal to the ab plane, 7.28 along b and 6.29 along a, with a root mean square of 7.20. On their own k-mesh, these sums have 0.27 states per eV and atom at the Fermi level.", "The resistivity times λ is 9.76 × 10⁻¹⁶ Ω m² normal to the ab plane, 10.8 along b and 13.6 along a, with a harmonic mean of 11.2."]}, "run_times": {"this_property": ["r²SCAN single point with band energies, 9 runs (7 atoms, 405 k-points): from 8 s (bands at 164 k-points) to 14 s (bands at 1,157 k-points) on 16 vCPUs (AMD EPYC), summing to 1.8 min.", "BoltzTraP2, band interpolation and Boltzmann transport, 3 runs (7 atoms, 5 bands): from 9 s (164 irreducible k-points) to 12 s (1,214 irreducible k-points) on 4 vCPUs (AMD EPYC), summing to 30 s.", "BoltzTraP2, band interpolation and Boltzmann transport (7 atoms, 5 bands, 3,473 irreducible k-points): 86 s on 32 vCPUs (AMD EPYC).", "Together these used 77 vCPU-minutes."]}}